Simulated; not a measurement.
{"formula": "Ca4PtO6", "space_group": "R-3c", "property": "band gap", "method": {"name": "HSE06, without phonons or spin–orbit coupling, but for the values that name the coupling", "program": "dft", "known_error": "We have no test on such crystals, and in our tests on nine compounds of Pd, Pt or Ir without moments, none an oxide, fluoride or chloride, HSE06 missed the measured gap by 0.3 eV on average, either way."}, "notes": ["If this gap lies between the filled and the empty d levels of Pt, excitations within that shell can absorb light far below it.", "The change that spin–orbit coupling makes to the gap is from HSE06 made self-consistent with it.", "Coordinates of k are in the reciprocal axes of the conventional cell."], "values": {"band_gap_eV": 4.2, "gap_type": "direct", "valence_top_at": "Γ", "conduction_bottom_at": "Γ", "least_direct_gap_eV": 4.2, "band_gap_with_spin_orbit_eV": 4.15, "gap_type_with_spin_orbit": "indirect, but nearly direct", "least_direct_gap_with_spin_orbit_eV": 4.16}, "structure": {"cell": {"a": 9.317, "c": 11.209}, "sites": [["Ca", "6a", 0, 0, 0.25], ["Ca", "18e", 0.3634, 0, 0.25], ["Pt", "6b", 0, 0, 0], ["O", "36f", 0.0335, 0.1924, 0.3951]], "relaxed_in": "r²SCAN", "starting_structure": "a measured one from the Crystallography Open Database"}, "ground_state": {"method": "r²SCAN", "program": "dft", "energy_above_hull_meV_per_atom": 5, "band_gap_eV": 2.86, "band_gap_with_spin_orbit_eV": 2.8, "magnetic_order": "none"}, "notes_on_the_results": {"notes": ["The valence bands are as high at the zone-boundary point k = (0.5, 0.5, 0), to within 0.01 eV."]}, "run_times": {"this_property": ["HSE06 single point (22 atoms, 32 k-points): 29 s on 16 vCPUs (AMD EPYC).", "HSE06 single point with band energies (22 atoms, 3×3×3 k-mesh, bands at 1 k-point): 40 s on 16 vCPUs (Intel Xeon).", "HSE06+SOC single point with band energies (22 atoms, 3×3×3 k-mesh, bands at 1 k-point): 2.8 min on 32 vCPUs (Intel Xeon).", "Together these used 1.8 vCPU-hours."]}}